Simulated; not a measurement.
{"formula": "Nb2TeO8", "space_group": "C2/m", "property": "refractive index and optical absorption", "method": {"name": "r²SCAN by independent particles, moved to HSE06's gap, without excitons, local fields, phonons or spin–orbit coupling", "program": "dft", "known_error": "In our tests on 54 crystals with direct gaps over 1.2 eV, it missed the refractive index measured below the gap by 3% on average, while Abbe numbers were about a quarter too high, and absorption near the edge was often only half the measured."}, "notes": ["If p, d or f levels of Te form a band edge, spin–orbit coupling mixes them, which can brighten a weak or forbidden transition, though not one that parity forbids, and can shrink the spread between polarisations.", "The onsets share the error of HSE06's gap. In our tests on 25 oxides of early transition metals to which it gave 2 to 4 eV, HSE06 missed the measured gap, mostly an edge of absorption, by 0.4 eV on average, and was usually too wide.", "Coordinates of k are in the reciprocal axes of the conventional cell.", "The remaining notes are on the crystal's structure and ground state.", "The gap in r²SCAN is typically 20 to 30% too narrow, by our tests."], "structure": {"cell": {"a": 9.078, "b": 6.009, "c": 5.755, "beta": 96.58}, "sites": [["Nb", "4i", 0.3725, 0, 0.3023], ["Te", "2a", 0, 0, 0], ["O", "4i", 0.1589, 0, 0.2449], ["O", "4i", 0.3928, 0, 0.6188], ["O", "8j", 0.1013, 0.2223, 0.8427]], "relaxed_in": "r²SCAN", "starting_structure": "a calculated one from the Alexandria database"}, "values": {"refractive_index_at_long_wavelengths": 1.99, "electronic_permittivity": 3.95, "refractive_index_at_589_nm": 2.04, "refractive_index_at_589_nm_by_polarisation": {"at 34° from a": 1.97, "along b": 2.01, "at 41° from c": 2.12}, "birefringence_at_long_wavelengths": 0.135, "birefringence_at_589_nm": 0.149, "abbe_number": 29, "onset_of_direct_absorption_at_1_per_μm_eV": 4.45, "onset_above_band_gap_eV": 0.55, "onset_of_direct_absorption_at_10_per_μm_eV": 5.11, "direct_absorption_at_589_nm_per_μm": 0, "efficiency_of_an_ideal_solar_cell_0.5_μm_thick_by_direct_absorption_percent": 0.0}, "ground_state": {"method": "r²SCAN", "program": "dft", "energy_above_hull_meV_per_atom": 65, "magnetic_order": "none"}, "notes_on_the_results": {"notes": ["Every transition is moved up by 1.04 eV, which makes the least direct gap 3.99 eV, as in HSE06. The band gap in HSE06 is 3.90 eV, and without phonons nothing is absorbed between the two.", "The transition across r²SCAN's least direct gap, at the zone-boundary point k = (1, 0, 0), is forbidden or nearly so: its Kane energy 2|p|²/m is under 0.01 eV. The first transition at that point whose mean Kane energy is 1 eV or more lies 1.11 eV higher.", "Direct absorption that is under 1 per μm, but can still matter in a thick piece, begins at the least direct gap of 3.99 eV.", "Some polarisation reaches 1 per μm at 4.36 eV, and at 4.96 eV all of them do, a spread of 0.60 eV. The first polarisation lies along b and the last at 28° from a, 90° apart.", "Up to 11 eV, the mean ε₂, smoothed, has peaks of 5.4 at 6.4 eV, 4.4 at 8.5 eV and 5.0 at 10.7 eV."]}, "run_times": {"this_property": ["HSE06 single point with band energies (11 atoms, 75 k-points, bands at 7 k-points): 25 s on 16 vCPUs (AMD EPYC).", "r²SCAN single point with independent-particle optics, 2 runs (11 atoms, 5×5×5 k-mesh): 17 s (1 k-point for the optics, 28 empty bands) and 3.0 min (44 empty bands) on 4 vCPUs (AMD EPYC).", "Together these used 20 vCPU-minutes."]}}